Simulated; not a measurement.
{"material": "amorphous SiO₂/largely crystalline HfO₂ with an oxide layer of 50% Sr and 50% Ti", "family": "dipole layers between amorphous silica and largely crystalline hafnia", "design": {"dopant": "Sr", "codopant": "Ti", "share": 50}, "added_cations_1e14_per_cm2": {"Sr": 3.63, "Ti": 3.63}, "method": "Learned potentials made this structure. NEP89 quenched the two films, and PET-MAD relaxed them, and then, with every mass set to 25 u, melted the middle of the stack at 5000 K, held it at 3200 K for 4.5 ps, cooled it to 1400 K in 9 ps and then to 100 K, and relaxed it. r²SCAN at 500 eV (PAW, Γ point, dipole correction) then relaxed it for up to 12 steps, towards 0.12 eV/Å. Atoms tagged 0 stayed where the potentials put them, and those tagged 2 moved as one body. The undoped stacks' and crystalline oxides' values were calculated beforehand in the DFT code, with the same PAW files. A threshold shift is the vacuum step of a blank, which is the same stack with a layer of HfO₂, less this stack's.", "check_against_measurements": "This method missed its check: for six elements, differences between mean shifts were 0.32 V off, where 0.25 was allowed and predicting no change gives 0.44. That supports a large change's direction, and not its size. The other quantities are unchecked. Measured with Sr alone, in other stacks: the most negative of five caps of unknown dose (Kirsch et al., Applied Physics Letters, 2008), whose shifts were 0.25 to 0.6 V in size (Sivasubramani et al., VLSI Symposium 2007). Measured with Ti alone, in other stacks: about +0.25 V for 1 nm of its oxide (Maeng et al., Applied Physics Letters 96, 082905, 2010).", "limits": "There is no silicon channel, gate metal or fixed charge, and the layer was put at the interface by hand. The potentials have no explicit long-range electrostatics. PET-MAD's energies favour large dipoles more than r²SCAN's do, so it probably exaggerates differences between layers. The slab's free faces can set its gap. The melt's height is fixed by an assumed volume for each oxide, which the added thickness mostly repeats.", "note": "This is one small glass. Its step scatters from glass to glass by 0.6 to 1.2 V, depending on the layer, so only the mean of many is a prediction. A state's shares are as the DFT code divides it among the atoms, and another division would give other shares.", "zero_of_the_shifts": "The blank only adds HfO₂ to HfO₂, which should shift nothing, yet its vacuum step lies 0.26 ± 0.05 V from that of the stack with no layer, for an unknown cause. So the zero of these shifts is unsure by about that much, and those from the blank were mostly more negative than the measured ones.", "threshold_shift_of_all_cells_V": {"mean": -0.597, "standard_error": 0.075, "cells": 128, "mean_from_the_stack_with_no_layer": -0.332}, "r2SCAN": {"vacuum_step_hafnia_less_silica_eV": -0.885, "slab_gap_eV": 2.161, "highest_filled_state_shares": {"O": 0.96, "Si": 0.0, "Hf": 0.03, "Ti": 0.01, "Sr": 0.01}, "lowest_empty_state_shares": {"O": 0.18, "Si": 0.02, "Hf": 0.0, "Ti": 0.79, "Sr": 0.0}, "threshold_shift_V": -1.038, "largest_force_left_eV_per_angstrom": 0.055, "dopants": {"Sr": {"effective_coordination_number": 4.82, "oxygen_bond_angstrom": 2.507, "share_of_its_oxygens_on_Si": 0.5, "share_of_its_oxygens_on_Hf": 0.38}, "Ti": {"effective_coordination_number": 4.34, "oxygen_bond_angstrom": 1.858, "share_of_its_oxygens_on_Si": 0.53, "share_of_its_oxygens_on_Hf": 0.29}}, "Si_O_Si_bridges": 42, "oxygens_on_one_Si": 13, "O_O_bonds": 0}, "structure_from_the_learned_potentials": {"cell_angstrom": [10.5, 10.5, 29.0], "elements": "O O O O O Si O Si O O O O Si O Si O Si O Si O O O O Si O Si Si Si O Si O O O Si O Si Si O Si Si O O Si O O Si O Si O O O O O O O Si Si O O O O Si O O O O O O Si O O Si O O O O Hf O Hf Hf Hf Hf O O O O O O O Hf O O O O O O Hf O Hf Hf O O O O O O Hf O O O O Hf O Hf O O O Hf O Hf O O O O Hf O O O O O Hf Hf Hf O O Hf Hf O O Hf O Hf Hf Hf Ti Sr Sr O O O O Sr Ti Sr O O Ti O O O O O Ti O", "tags": "11101000101010011001111111101001000111111101001000110011101000000100001011211122222121222121112122121111212211212121222222112212221211111211211211111111111111111111", "positions_angstrom": [[5.849, 3.008, 11.765], [2.542, 7.822, 10.007], [6.181, 8.285, 11.788], [7.817, 4.798, 8.045], [0.962, 8.118, 18.626], [1.522, 1.25, 6.294], [5.402, 3.393, 7.788], [4.64, 0.647, 6.426], [5.869, 0.412, 12.626], [2.52, 8.545, 5.474], [4.297, 4.407, 9.9], [1.077, 5.396, 6.775], [4.28, 0.471, 9.42], [9.558, 6.74, 8.006], [8.636, 4.002, 6.889], [9.541, 0.902, 9.286], [1.709, 6.778, 10.874], [3.071, 0.876, 6.18], [10.462, 2.067, 8.648], [0.238, 7.27, 11.345], [8.075, 5.475, 17.803], [7.732, 6.822, 9.966], [7.845, 1.906, 13.295], [9.989, 7.232, 12.807], [4.05, 1.863, 10.166], [0.963, 4.935, 16.452], [5.159, 9.578, 11.95], [1.106, 8.886, 6.192], [8.487, 7.791, 12.465], [4.436, 5.568, 5.793], [0.708, 10.421, 5.732], [0.632, 2.903, 9.858], [4.964, 9.688, 5.792], [10.241, 6.297, 6.587], [1.336, 2.779, 5.689], [9.263, 1.092, 13.477], [4.426, 3.18, 10.986], [7.484, 1.34, 10.743], [6.73, 1.69, 12.132], [8.76, 0.359, 10.583], [3.848, 9.358, 12.833], [9.471, 4.92, 10.038], [2.011, 4.146, 6.321], [9.614, 0.455, 11.98], [1.316, 8.785, 7.818], [4.153, 4.334, 8.273], [1.535, 5.431, 9.977], [5.995, 3.208, 6.264], [0.04, 7.7, 5.809], [4.352, 5.691, 7.414], [1.555, 4.432, 14.544], [9.985, 4.744, 15.743], [7.597, 3.036, 6.158], [9.241, 5.176, 5.92], [2.836, 10.289, 9.23], [0.418, 4.362, 10.487], [7.642, 8.03, 11.08], [9.753, 3.099, 7.63], [8.244, 9.348, 10.345], [5.626, 4.54, 5.399], [3.855, 8.33, 7.713], [4.02, 8.399, 6.083], [4.667, 7.1, 5.347], [5.421, 1.825, 5.66], [1.115, 1.322, 7.839], [5.079, 9.963, 10.368], [2.792, 3.655, 7.674], [5.012, 0.698, 8.01], [2.661, 8.774, 8.736], [3.067, 4.83, 5.279], [3.329, 3.306, 12.168], [8.626, 5.834, 8.975], [4.171, 0.531, 18.097], [4.333, 3.033, 17.925], [2.316, 2.086, 23.72], [4.102, 5.592, 18.176], [4.136, 9.713, 19.609], [3.783, 8.159, 18.334], [7.566, 8.483, 23.292], [2.314, 5.897, 22.197], [0.566, 8.484, 23.295], [0.566, 3.233, 23.295], [7.566, 7.01, 21.904], [1.469, 3.632, 17.271], [0.565, 9.735, 21.71], [9.239, 0.489, 20.021], [0.566, 1.762, 21.905], [5.817, 7.338, 23.719], [0.566, 4.485, 21.712], [5.659, 7.073, 18.284], [9.314, 9.777, 23.666], [9.806, 9.95, 17.452], [5.601, 6.891, 16.332], [1.563, 9.609, 15.588], [9.315, 2.086, 23.718], [9.444, 3.15, 19.192], [4.066, 8.483, 23.296], [7.565, 1.761, 21.904], [5.825, 1.738, 18.547], [5.815, 5.897, 22.197], [5.785, 8.492, 19.813], [2.264, 5.697, 20.017], [5.861, 3.131, 20.008], [9.555, 5.738, 13.357], [2.315, 7.337, 23.721], [9.326, 5.628, 20.067], [5.815, 0.648, 22.194], [9.316, 7.336, 23.72], [5.795, 0.447, 20.123], [0.423, 5.609, 18.012], [4.064, 4.483, 21.714], [0.432, 9.874, 19.475], [7.565, 9.734, 21.709], [2.346, 6.754, 18.258], [4.064, 9.733, 21.711], [2.369, 3.112, 19.668], [2.313, 9.778, 23.669], [2.315, 0.648, 22.195], [0.566, 7.011, 21.906], [9.316, 0.648, 22.194], [5.815, 2.087, 23.719], [5.815, 4.529, 23.671], [7.381, 0.468, 18.102], [9.307, 8.472, 19.846], [7.565, 3.233, 23.295], [4.066, 1.761, 21.906], [9.06, 2.331, 16.262], [4.065, 7.01, 21.908], [7.563, 4.484, 21.712], [2.312, 4.528, 23.672], [7.644, 4.372, 19.548], [9.316, 5.898, 22.196], [7.573, 9.499, 19.567], [0.81, 1.147, 18.318], [6.003, 5.686, 19.897], [2.59, 1.899, 17.583], [4.104, 4.206, 19.632], [9.315, 4.526, 23.668], [2.31, 10.452, 20.096], [9.262, 1.384, 17.949], [5.816, 9.779, 23.668], [0.638, 4.179, 19.558], [9.391, 7.129, 18.318], [4.066, 3.233, 23.296], [8.269, 3.977, 16.49], [4.78, 4.52, 16.014], [2.862, 7.768, 14.436], [2.08, 6.149, 16.306], [2.494, 6.452, 12.246], [7.518, 7.995, 18.116], [7.183, 4.448, 15.246], [7.608, 6.902, 15.081], [10.4, 4.139, 13.823], [2.296, 0.826, 13.882], [10.372, 2.259, 13.759], [9.372, 10.418, 14.571], [10.348, 9.237, 15.707], [7.162, 3.148, 17.851], [4.049, 5.397, 13.971], [9.64, 7.599, 16.34], [0.293, 8.047, 13.91], [0.688, 4.237, 12.088], [2.748, 4.797, 13.073], [3.005, 1.913, 15.729]]}, "structure_after_r2SCAN": {"cell_angstrom": [10.5, 10.5, 29.0], "elements": "O O O O O Si O Si O O O O Si O Si O Si O Si O O O O Si O Si Si Si O Si O O O Si O Si Si O Si Si O O Si O O Si O Si O O O O O O O Si Si O O O O Si O O O O O O Si O O Si O O O O Hf O Hf Hf Hf Hf O O O O O O O Hf O O O O O O Hf O Hf Hf O O O O O O Hf O O O O Hf O Hf O O O Hf O Hf O O O O Hf O O O O O Hf Hf Hf O O Hf Hf O O Hf O Hf Hf Hf Ti Sr Sr O O O O Sr Ti Sr O O Ti O O O O O Ti O", "tags": "11101000101010011001111111101001000111111101001000110011101000000100001011211122222121222121112122121111212211212121222222112212221211111211211211111111111111111111", "positions_angstrom": [[5.857, 3.038, 11.761], [2.618, 7.78, 9.965], [6.207, 8.288, 11.78], [7.817, 4.798, 8.045], [1.236, 8.261, 18.416], [1.522, 1.25, 6.294], [5.402, 3.393, 7.788], [4.64, 0.647, 6.426], [5.914, 0.427, 12.558], [2.52, 8.545, 5.474], [4.295, 4.393, 9.896], [1.077, 5.396, 6.775], [4.3, 0.452, 9.416], [9.558, 6.74, 8.006], [8.636, 4.002, 6.889], [9.51, 0.892, 9.196], [1.74, 6.741, 10.784], [3.071, 0.876, 6.18], [10.462, 2.067, 8.648], [0.27, 7.293, 11.174], [8.303, 5.658, 17.602], [7.718, 6.818, 9.945], [7.878, 1.948, 13.22], [10.068, 7.311, 12.652], [4.088, 1.829, 10.187], [1.21, 5.057, 16.236], [5.209, 9.599, 11.873], [1.106, 8.886, 6.192], [8.558, 7.873, 12.364], [4.436, 5.568, 5.793], [0.708, 10.421, 5.732], [0.616, 2.875, 9.879], [4.964, 9.688, 5.792], [10.241, 6.297, 6.587], [1.336, 2.779, 5.689], [9.315, 1.156, 13.352], [4.437, 3.169, 10.979], [7.467, 1.388, 10.658], [6.758, 1.721, 12.073], [8.721, 0.375, 10.492], [3.849, 9.441, 12.674], [9.48, 4.916, 10.026], [2.011, 4.146, 6.321], [9.597, 0.479, 11.864], [1.316, 8.785, 7.818], [4.153, 4.334, 8.273], [1.552, 5.401, 9.879], [5.995, 3.208, 6.264], [0.04, 7.7, 5.809], [4.352, 5.691, 7.414], [1.638, 4.482, 14.476], [10.179, 4.949, 15.612], [7.597, 3.036, 6.158], [9.241, 5.176, 5.92], [2.846, 10.278, 9.262], [0.436, 4.362, 10.457], [7.644, 8.054, 11.023], [9.753, 3.099, 7.63], [8.188, 9.371, 10.249], [5.626, 4.54, 5.399], [3.855, 8.33, 7.713], [4.02, 8.399, 6.083], [4.667, 7.1, 5.347], [5.421, 1.825, 5.66], [1.115, 1.322, 7.839], [5.164, 9.934, 10.283], [2.792, 3.655, 7.674], [5.012, 0.698, 8.01], [2.661, 8.774, 8.736], [3.067, 4.83, 5.279], [3.323, 3.26, 12.143], [8.626, 5.834, 8.975], [4.443, 0.665, 17.835], [4.555, 3.176, 17.685], [2.591, 2.243, 23.478], [4.375, 5.736, 17.953], [4.407, 9.868, 19.366], [4.044, 8.295, 18.129], [7.841, 8.641, 23.051], [2.589, 6.054, 21.956], [0.84, 8.642, 23.054], [0.841, 3.39, 23.053], [7.841, 7.168, 21.663], [1.694, 3.763, 17.099], [0.84, 9.892, 21.469], [9.518, 0.651, 19.776], [0.841, 1.919, 21.663], [6.092, 7.496, 23.477], [0.841, 4.642, 21.471], [5.929, 7.227, 18.078], [9.588, 9.935, 23.424], [10.042, 10.077, 17.249], [5.86, 7.022, 16.129], [1.737, 9.764, 15.337], [9.589, 2.243, 23.477], [9.673, 3.315, 18.926], [4.341, 8.64, 23.054], [7.839, 1.918, 21.663], [6.068, 1.895, 18.304], [6.09, 6.054, 21.955], [6.065, 8.658, 19.578], [2.529, 5.83, 19.778], [6.108, 3.276, 19.78], [9.644, 5.826, 13.226], [2.59, 7.494, 23.479], [9.583, 5.782, 19.834], [6.089, 0.805, 21.953], [9.59, 7.494, 23.479], [6.059, 0.606, 19.874], [0.693, 5.756, 17.803], [4.338, 4.64, 21.472], [0.715, 10.016, 19.259], [7.84, 9.891, 21.467], [2.614, 6.889, 18.031], [4.338, 9.89, 21.47], [2.623, 3.242, 19.469], [2.588, 9.936, 23.427], [2.59, 0.805, 21.954], [0.841, 7.168, 21.664], [9.59, 0.806, 21.952], [6.09, 2.245, 23.478], [6.09, 4.686, 23.429], [7.658, 0.674, 17.872], [9.575, 8.636, 19.648], [7.84, 3.39, 23.054], [4.34, 1.918, 21.664], [9.302, 2.524, 16.06], [4.34, 7.167, 21.667], [7.838, 4.641, 21.47], [2.587, 4.685, 23.43], [7.88, 4.528, 19.326], [9.59, 6.055, 21.954], [7.85, 9.671, 19.325], [1.081, 1.265, 18.066], [6.272, 5.85, 19.68], [2.851, 2.028, 17.325], [4.338, 4.34, 19.401], [9.59, 4.684, 23.427], [2.59, 10.612, 19.851], [9.552, 1.531, 17.723], [6.091, 9.936, 23.426], [0.905, 4.313, 19.321], [9.664, 7.273, 18.149], [4.34, 3.39, 23.055], [8.485, 4.154, 16.314], [5.124, 4.659, 15.802], [2.944, 7.865, 14.248], [2.328, 6.272, 16.089], [2.505, 6.443, 12.167], [7.799, 8.168, 17.885], [7.498, 4.622, 14.979], [7.872, 7.117, 14.95], [10.415, 4.222, 13.759], [2.447, 0.968, 13.612], [10.42, 2.338, 13.566], [9.428, 10.499, 14.455], [10.533, 9.364, 15.532], [7.302, 3.383, 17.588], [4.157, 5.436, 13.822], [9.944, 7.714, 16.171], [0.39, 8.157, 13.709], [0.756, 4.298, 12.044], [2.812, 4.81, 13.019], [3.195, 2.056, 15.468]]}, "run_times": ["melt and quench of 2 cells with the learned potential PET-MAD, 64 runs (164 atoms): 2,207 to 5,026 s each on 4 vCPUs (AMD EPYC, Intel Xeon).", "r²SCAN relaxation, 128 runs (164 atoms): 118 to 1,129 s each on 16 vCPUs (AMD EPYC, Intel Xeon).", "HSE06 single point, 4 runs (164 atoms): 443 to 894 s each on 16 vCPUs (AMD EPYC, Intel Xeon)."]}